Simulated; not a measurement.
{"what": "the Al 2p and O 1s XPS lines at a defect", "defect": "a vacancy of O", "passivant": "2 Al in place of 2 Hf beside it", "place": "0.7 Å into the monoclinic HfO₂ from interface 1, monoclinic HfO₂(001) under amorphous SiO₂", "stack": "monoclinic HfO₂(001) on amorphous SiO₂", "series": ["XPS lines: the passivants of one O vacancy (at O191, a vacancy of O) in a stack of monoclinic HfO₂(001) on amorphous SiO₂, by the passivant"], "model": "The clean cell has 267 atoms and is 11.5 × 11.6 Å in the plane. It repeats 13 Å of monoclinic HfO₂ and 14 Å of amorphous SiO₂, with no vacuum. The periodic stack has 13 Å of monoclinic HfO₂(001), at its own lattice, and 14 Å of amorphous SiO₂, with two abrupt interfaces and no hydrogen. The glass was melted and quenched between the crystal's faces, with springs to keep the crystal whole, on the learned potential NEP89, and then annealed on the learned potential PET-MAD, while a restraint kept the layers from polarising along the normal. This one was chosen from 8 that r²SCAN relaxed, by their energies, gaps, built-in fields and odd coordinations. r²SCAN aged it by keeping whichever of 377 local disturbances lowered it, and relaxed its atoms and its period. It is one model of many possible local structures.", "method": "XPS binding energies by ΔSCF in VASP 6.6.1, with plane waves to 420 eV and PAW potentials, in the screened hybrid HSE06, the meta-GGA r²SCAN and the GGA PBEsol, each self-consistent. A binding energy is the total energy with one core electron taken from one atom, less the ground state's, with the atoms held. The valence electrons relax about the hole. The hole is spherical and has no spin, and the other core electrons are frozen, so there are no multiplets, spin–orbit splittings, satellites or widths. The structures were relaxed beforehand in our DFT code's HSE06. The runs have the one k-point (¼, ¼, ¼). The electron leaves the cell, and the hole's periodic images are removed by this study's own solution of Komsa and Pasquarello's model, with the layers' calculated optical permittivities. That leaves a lone hole at its nearest interface, with the thick layer on each side going on for ever, and with any layer of under 8.5 Å between them as it is. No layer has free carriers. The defect has the lowest form that a search found near its site, from starts that were built by rule or proposed by learned potentials. It's named as it was built, and its bonds show what it became. Only a few of the added and near atoms have a hole. Most near ones were picked for a bond to an added atom or for the largest change of their potential in our DFT code, so they aren't typical. Each charge has the spin that a search for lower electronic states found in our DFT code, and keeps it with the hole. Of the charges that stayed at the defect, those given are up to three that HSE06 has lowest as the Fermi level crosses the gap of monoclinic HfO₂, with the one at its top, and the neutral one of a bare O vacancy. None under −4 was tried, and those over +4 only for some impurities and added protons. The defect's own images are removed by that model too, with static permittivities, and its cell is lined up with the clean stack at the far atoms. The PAW files are Al_GW, Hf_sv_GW, O and Si_GW. VASP's warning from BRMIX comes once, as a charged cell's run starts from neutral atoms' densities, and is harmless there. Where mixing didn't settle, a run went on by direct minimisation, and any error from FEXCP is that first try's.", "known_errors": "Against measurements, this study's HSE06 values (r²SCAN's at metals) were off on average by 0.32 eV (28.4%) in 55 shifts of atoms at interfaces or defects (with the right sign in 50 of the 51 of 0.3 eV or more), 0.33 eV (12.1%) in 16 shifts between layers (with the right sign in 16 of the 16 of 0.3 eV or more) and 0.42 eV (42% of a typical shift of 1 eV) in 38 lines counted from another element's or from a metal's Fermi level. Our marks are 25% with nine right signs in ten for each of the first two groups, and 0.5 eV for the third. By those, the first misses. Without GeO₂'s values, whose miss led us to change Ge's PAW file, the first group was 0.29 eV (26.6%) off, and the first misses. 49 more measured values have no calculated one. A measured peak's assignment to a bonding is itself often inferred, and some were measured on another shell, as Ga's and Ge's 3d. Of the shifts in the first two groups, O's 12 were 0.50 eV (32.1%) off. As a test of the frozen core, HSE06's shifts between gas molecules were set against all-electron ΔSCF in PySCF: Al 2p was, on average over 2 shifts, 0.15 eV (12%) off; O 1s was, on average over 15 shifts, 0.02 eV (1%) off. In r²SCAN, a cell of twice the area moved six shifts in three clean stacks by up to 0.04 eV (4% of a shift of 1 eV), and a 4 × 4 mesh of k-points by up to 0.01. A shift between two layers includes this model's interface dipole. Its error can only be judged from the band offsets, which have the functional's own error too. In our DFT code's HSE06 its barrier for holes from monoclinic HfO₂ into amorphous SiO₂, as a mean over its interfaces, is 0.44 eV (43%) under the median of 2 laboratories' measurements. Over this study's defects the size checks average 0.02, 0.03 and 0.07 eV at charges 0, ±1 and ±2 (about 9, 3 and 6% of the initial-state changes), though far-reaching forms have none. At ±3 and ±4, where few have one, the correction for the defect's images averages 0.4 eV (25%). No higher charge has one, so those are the least sure. ", "notes": ["With the defect in charge +2, some of its carriers may lie in one of the stack's own traps, and not on the defect; Al269 lies 1.3 Å from the site of Hf49, on which it was put.", "With the defect in charge −2, 4 bonds beyond the defect's own atoms have formed or broken, so the changes include a rearrangement of the stack.", "No value is given where the hole pulls an empty level under the filled ones, and draws electrons into it, which sudden photoemission need not do. That is so in HSE06, r²SCAN and PBEsol for O124 in charge +2."], "conventions": "A shift is positive where the binding energy is higher, and counts from a layer's mean line in the clean stack: O 1s from that of the monoclinic HfO₂. A mean line is that of the layer's regular inner atoms, with their mean initial state and the mean screening of up to three of them. A shift's initial-state part is that of the core's Kohn–Sham level in the ground state, and its final-state part is the rest, which comes from how the hole is screened. Each binding energy is calculated as a difference from the same line in a gas, and put on an absolute scale by the measured Al 2p at 79.33 eV in Al(C₅H₇O₂)₃ (as given in Schaaf, Lawrence Berkeley Laboratory preprint LBL-4176, 1975, on an old scale that is probably about 0.2 eV low) and O 1s at 539.9 eV in H₂O (as given in Huang, J. Chem. Theory Comput., 20, 7990, 2024). A shift uses no measured value. The valence edge of monoclinic HfO₂ is its bulk's, at the layer's middle in the clean stack, in each functional's own bands, and a crystal's includes spin–orbit coupling. Its distance from this cell's last filled level is our DFT code's, with r²SCAN's for PBEsol. A measurement from the Fermi level is higher by that level's height over the edge. An IAO charge is an atom's charge in our DFT code's intrinsic atomic orbitals, in HSE06, without the hole. Atoms keep their numbers in the clean stack. A depth counts from the plane that divides two layers, which an interface's own atoms can lie on either side of. Interface 1 is monoclinic HfO₂(001) under amorphous SiO₂. Interface 2 is monoclinic HfO₂(001) over amorphous SiO₂. Added atoms follow the last. A change is an atom's binding energy with the defect, less its own in the clean stack. Places in Å count from the defect's centre, with z across the layers.", "mean_lines_of_the_clean_stack": [{"line": "O 1s", "layer": "monoclinic HfO₂", "inner_atoms": 50, "of_which_a_hole_counts_in_the_mean": 3, "shift_eV": "the zero", "O 1s binding energy from the valence edge of monoclinic HfO₂, eV": {"HSE06": 527.41, "r²SCAN": 528.12, "PBEsol": 528.53}, "standard_deviation_of_their_initial_state_shifts_in_PBEsol_eV": 0.21, "slope_of_the_layer's_initial_state_shifts_along_z_in_PBEsol_eV_per_nm": 0.04, "part of the line that is screening by the other layers, in the continuum model, eV": 0.05}, {"line": "O 1s", "layer": "amorphous SiO₂", "inner_atoms": 38, "of_which_a_hole_counts_in_the_mean": 3, "shift_eV": {"HSE06": 1.82, "r²SCAN": 1.88, "PBEsol": 1.8}, "O 1s binding energy from the valence edge of monoclinic HfO₂, eV": {"HSE06": 529.23, "r²SCAN": 530.0, "PBEsol": 530.33}, "standard_deviation_of_their_initial_state_shifts_in_PBEsol_eV": 0.17, "slope_of_the_layer's_initial_state_shifts_along_z_in_PBEsol_eV_per_nm": 0.07, "part of the line that is screening by the other layers, in the continuum model, eV": -0.1}], "the_same_atoms_in_the_clean_stack": [{"atom": "O124", "place": "1.9 Å into the monoclinic HfO₂ from interface 1", "bonds_angstrom": {"Hf49": 2.015, "Hf39": 2.123, "Hf45": 2.165}, "bond_angles_degrees": [103, 110, 141], "iao_charge": -0.77, "O 1s shift, eV": {"HSE06": -0.37, "r²SCAN": -0.36, "PBEsol": -0.33}, "parts_of_PBEsol's_shift_eV": {"initial_state": -0.37, "final_state": 0.04}}, {"atom": "O149", "place": "0.1 Å into the amorphous SiO₂ from interface 1", "bonds_angstrom": {"Si161": 1.608, "Hf46": 2.124, "Hf44": 2.372}, "bond_angles_degrees": [98, 109, 134], "iao_charge": -0.86, "O 1s shift, eV": {"HSE06": 0.64, "r²SCAN": 0.66, "PBEsol": 0.62}, "parts_of_PBEsol's_shift_eV": {"initial_state": -0.14}}], "with_the_defect": [{"charge": "+2", "net_spin_moment_mu_B": 0, "place": "1.2 Å into the monoclinic HfO₂ from interface 1", "new_bonds_angstrom": {"O97–Al268": 1.82, "O104–Al268": 1.81, "O108–Al269": 2.0, "O114–Al269": 1.85, "O118–Al268": 1.91, "O121–Al268": 1.82, "O124–O255": 1.45, "O135–Al268": 1.99, "O141–Al269": 1.78, "O241–Al269": 1.89, "O244–Al269": 1.88}, "broken_bonds_angstrom": {"Hf50–O255": 3.25}, "atoms_with_a_hole": [{"atom": "Al269", "which": "added", "place": "1.0 Å into the monoclinic HfO₂ from interface 1", "bonds_angstrom": {"O141": 1.775, "O114": 1.854, "O244": 1.876, "O241": 1.886, "O108": 2.004}, "iao_charge": 1.25}, {"atom": "O124", "which": "2.8 Å from the defect's centre", "place": "1.6 Å into the monoclinic HfO₂ from interface 1", "bonds_angstrom": {"O255": 1.448, "Hf45": 2.233, "Hf39": 2.314}, "bond_angles_degrees": [68, 104, 108]}, {"atom": "O149", "which": "3.4 Å from the defect's centre", "place": "0.3 Å into the amorphous SiO₂ from interface 1", "bonds_angstrom": {"Si161": 1.585, "Hf46": 2.007}, "bond_angles_degrees": [117], "iao_charge": -0.86, "O 1s shift, eV": {"r²SCAN": 0.6}, "parts_of_PBEsol's_shift_eV": {"initial_state": -0.32, "final_state": 0.85}, "change_eV": {"HSE06": -0.06, "r²SCAN": -0.06, "PBEsol": -0.09}, "parts_of_PBEsol's_change_eV": {"final_state": 0.09}}], "near_atoms_angstrom": {"O114": [1.63, -0.93, -1.2], "O97": [-2.0], "O244": [1.86, -0.61, 1.25], "O121": [0.85, 2.09, -0.69], "Al268": [-0.97, 2.07, -0.77], "Al269": [1.5, -2.13, 0.2], "O124": [-1.44, -2.43, -0.31], "Si189": [1.57, 2.46], "O248": [1.31, 1.96, 1.81], "Hf38": [1.29, 1.04, -2.47], "O242": [0.31, -0.06, 3.27], "O118": [-2.78, 1.59, -1.13], "O135": [-0.97, 3.16, 0.89], "O146": [-2.02, -1.15, 2.54], "O149": [-2.85, 1.17, 1.55], "Hf42": [3.58, -0.44, -0.31], "O141": [-3.35, 1.28], "O108": [0.96, -3.39, -1.26], "O241": [3.36, -2.44, 0.25], "O104": [-1.35, 3.64, -1.57], "Hf33": [2.16, -2.25, -2.83]}, "PBEsol's initial-state changes of the near atoms' lines, with no hole, eV": {"O114 1s": 0.07}}, {"charge": "0", "net_spin_moment_mu_B": 0, "place": "1.3 Å into the monoclinic HfO₂ from interface 1", "new_bonds_angstrom": {"O97–Al268": 1.85, "O104–Al268": 1.81, "O108–Al269": 2.0, "O114–Al269": 1.86, "O118–Al268": 1.9, "O121–Al268": 1.82, "O124–Al269": 1.81, "O135–Al268": 1.97, "O141–Al269": 1.84, "O244–Al269": 2.06}, "atoms_with_a_hole": [{"atom": "Al269", "which": "added", "place": "1.3 Å into the monoclinic HfO₂ from interface 1", "bonds_angstrom": {"O124": 1.809, "O141": 1.842, "O114": 1.858, "O108": 1.996, "O244": 2.056}, "iao_charge": 1.26, "Al 2p binding energy from the valence edge of monoclinic HfO₂, eV": {"HSE06": 72.31, "r²SCAN": 72.97, "PBEsol": 73.21}}, {"atom": "O124", "which": "bonded to the added Al", "place": "1.9 Å into the monoclinic HfO₂ from interface 1", "bonds_angstrom": {"Al269": 1.809, "Hf39": 2.157, "Hf45": 2.335}, "bond_angles_degrees": [96, 102, 146], "iao_charge": -0.89, "O 1s shift, eV": {"HSE06": -0.45, "r²SCAN": -0.43, "PBEsol": -0.43}, "parts_of_PBEsol's_shift_eV": {"initial_state": -0.61}, "change_eV": {"HSE06": -0.08, "r²SCAN": -0.07, "PBEsol": -0.1}, "parts_of_PBEsol's_change_eV": {"initial_state": -0.23}}, {"atom": "O149", "which": "3.2 Å from the defect's centre", "place": "0.3 Å into the amorphous SiO₂ from interface 1", "bonds_angstrom": {"Si161": 1.579, "Hf46": 2.032}, "bond_angles_degrees": [114], "iao_charge": -0.87, "O 1s shift, eV": {"HSE06": -0.05, "r²SCAN": 0.0, "PBEsol": -0.03}, "parts_of_PBEsol's_shift_eV": {"initial_state": -0.88, "final_state": 0.85}, "change_eV": {"r²SCAN": -0.66, "PBEsol": -0.65}, "parts_of_PBEsol's_change_eV": {"initial_state": -0.75, "final_state": 0.1}}], "near_atoms_angstrom": {"O97": [-0.35, 0.74, -1.96], "Al269": [0.85, -2.0, 0.02], "Al268": [-0.64, 2.05], "O244": [1.87, -0.72, 1.25], "O124": [-0.87, -2.17, -0.52], "O121": [1.18, 2.0, -0.61], "O114": [1.89, -1.01, -1.16], "Si189": [1.76, 0.36, 2.46], "O118": [-2.44, 1.54, -1.0], "Hf38": [1.63, 0.98, -2.4], "O248": [1.66, 1.93, 1.85], "O149": [-2.52, 0.99, 1.67], "O242": [0.45, 0.11, 3.31], "O135": [-0.61, 3.16, 0.94], "O146": [-1.68, -1.35, 2.62], "O141": [0.87, -3.43, 1.18], "Si171": [3.35, 1.75], "O108": [1.3, -3.44, -1.29], "O104": [-1.01, 3.62, -1.49], "Hf39": [-0.67, -3.52, -2.19], "Hf40": [-2.94, 3.32, -2.31]}, "PBEsol's initial-state changes of the near atoms' lines, with no hole, eV": {"O97 1s": -0.05, "O244 1s": 0.19, "O124 1s": -0.23, "O121 1s": -0.04, "O114 1s": -0.26, "Si189 2p": -0.03, "Hf38 4f": 0.0, "O248 1s": -0.07, "O149 1s": -0.75, "O242 1s": 0.03, "O135 1s": 0.04, "O146 1s": -0.22, "O141 1s": -0.09, "Si171 2p": -0.02, "O108 1s": -0.06, "O104 1s": 0.21, "Hf39 4f": 0.05, "Hf40 4f": 0.05}}, {"charge": "−2", "net_spin_moment_mu_B": 0, "place": "1.3 Å into the monoclinic HfO₂ from interface 1", "new_bonds_angstrom": {"Hf45–O146": 2.46, "O97–Al268": 1.97, "O104–Al268": 2.16, "O114–Al269": 1.91, "O118–Al268": 1.95, "O121–Al268": 1.85, "O124–Al269": 1.9, "O133–Si171": 1.77, "O135–Al268": 1.97, "Si161–O249": 1.81, "O244–Al269": 2.03, "Al268–Al269": 2.69}, "broken_bonds_angstrom": {"Hf43–O133": 3.08}, "atoms_with_a_hole": [{"atom": "Al269", "which": "added", "place": "1.3 Å into the monoclinic HfO₂ from interface 1", "bonds_angstrom": {"O124": 1.901, "O114": 1.914, "O244": 2.03, "Al268": 2.686}, "iao_charge": 0.74, "Al 2p binding energy from the valence edge of monoclinic HfO₂, eV": {"HSE06": 70.27, "r²SCAN": 70.91, "PBEsol": 71.41}}, {"atom": "O124", "which": "bonded to the added Al", "place": "1.8 Å into the monoclinic HfO₂ from interface 1", "bonds_angstrom": {"Al269": 1.901, "Hf39": 2.148, "Hf45": 2.192}, "bond_angles_degrees": [99, 125, 136], "iao_charge": -0.83, "O 1s shift, eV": {"HSE06": -0.94, "r²SCAN": -0.87, "PBEsol": -0.85}, "parts_of_PBEsol's_shift_eV": {"initial_state": -0.8, "final_state": -0.05}, "change_eV": {"HSE06": -0.56, "r²SCAN": -0.51, "PBEsol": -0.51}, "parts_of_PBEsol's_change_eV": {"initial_state": -0.43, "final_state": -0.08}}, {"atom": "O149", "which": "3.2 Å from the defect's centre", "place": "0.4 Å into the amorphous SiO₂ from interface 1", "bonds_angstrom": {"Si161": 1.617, "Hf46": 1.974}, "bond_angles_degrees": [105], "iao_charge": -0.83, "O 1s shift, eV": {"HSE06": -1.22, "r²SCAN": -1.16, "PBEsol": -1.1}, "parts_of_PBEsol's_shift_eV": {"initial_state": -1.73, "final_state": 0.63}, "change_eV": {"HSE06": -1.86, "r²SCAN": -1.82, "PBEsol": -1.71}, "parts_of_PBEsol's_change_eV": {"initial_state": -1.59, "final_state": -0.12}}], "near_atoms_angstrom": {"Al269": [-1.06, -0.06], "Al268": [-0.41, 1.44], "O97": [0.59, -2.31], "O121": [1.39, 1.82, -0.81], "O244": [2.03, -0.77, 1.19], "O114": [1.94, -1.16, -1.26], "O124": [-0.7, -2.5, -0.48], "O118": [-2.27, 1.22, -1.1], "Si189": [1.8, 2.33], "O135": [-0.44, 2.8, 0.87], "O242": [0.35, 2.97], "O248": [1.86, 1.9, 1.7], "Hf38": [1.83, -2.52], "O149": [-2.69, 1.69], "Hf35": [-1.9, -0.3, -2.82], "O146": [-1.71, -2.24, 2.28], "O104": [-0.86, 3.31, -1.53], "Si161": [-2.77, -0.85, 2.47], "Si171": [0.85, 3.39, 1.74], "O108": [1.52, -3.84, -1.47], "Hf40": [-2.72, 2.98, -2.36]}, "PBEsol's initial-state changes of the near atoms' lines, with no hole, eV": {"O97 1s": -0.77, "O121 1s": -0.7, "O244 1s": -0.45, "O114 1s": -0.74, "O124 1s": -0.43, "Si189 2p": -0.8, "O135 1s": -1.08, "O242 1s": -0.61, "O248 1s": -1.17, "Hf38 4f": -0.69, "O149 1s": -1.59, "Hf35 4f": -0.5, "O146 1s": -0.22, "O104 1s": -0.56, "Si161 2p": -0.87, "Si171 2p": -0.62, "O108 1s": -0.75, "Hf40 4f": -0.45}}], "agreement_of_the_functionals_on_the_changes": {"margin": 0.1, "all methods": {"on_each_atom's_sign": {"agree": 3, "disagree": 0, "too_close_to_tell": 2}, "on_each_pair's_order": {"agree": 9, "disagree": 0, "too_close_to_tell": 1}}, "r²SCAN against HSE06": {"on_each_atom's_sign": {"agree": 3, "disagree": 0, "too_close_to_tell": 2}, "on_each_pair's_order": {"agree": 9, "disagree": 0, "too_close_to_tell": 1}, "mean_difference": 0.024, "mean_absolute_difference_as_percent_of_the_mean_size": 3.7, "mean_absolute_difference_in_changes_between_atoms_as_percent_of_their_mean_size": 3.1}, "PBEsol against HSE06": {"on_each_atom's_sign": {"agree": 3, "disagree": 0, "too_close_to_tell": 2}, "on_each_pair's_order": {"agree": 9, "disagree": 0, "too_close_to_tell": 1}, "mean_difference": 0.036, "mean_absolute_difference_as_percent_of_the_mean_size": 8.6, "mean_absolute_difference_in_changes_between_atoms_as_percent_of_their_mean_size": 10.2}}, "median minutes for one hole on 32 CPUs, with each functional starting from the last one's orbitals": {"PBEsol": 8.1, "r²SCAN": 8.3, "HSE06": 42.9}, "run_times": ["single points of the ground state in VASP, in PBEsol, then r²SCAN, then HSE06, 4 runs (266 to 267 atoms): 3,620 to 6,630 s each on 32 vCPUs (AMD EPYC).", "single points with a core hole in VASP, in PBEsol, then r²SCAN, then HSE06, 17 runs (266 to 267 atoms): 3,265 to 11,186 s each on 32 vCPUs (AMD EPYC, Intel Xeon)."]}